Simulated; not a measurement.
{"step": "MoOCl4* + Al* → MoOCl3* + AlCl*", "covered_by": "Al*, 16 in the cell, or 14.3 a nm²", "face": "Mo(110)", "about": "Part of a network of reactions for the thermal atomic layer deposition of Mo on itself. The slab was cut from the crystal at rev-vdW-DF2's lattice (a = 3.149 Å), and is 6.7 Å thick, with its lowest 50% of atoms held. In rev-vdW-DF2's tests of this slab with Cl, CO and an adatom, a finer k-mesh than the energies' moved an energy of adsorption by up to 0.03 eV (1.5%), a wider cell (where the site was the same) by 0.02 eV (0.8%), and more held layers by 0.02 eV (0.9%), where the percentages are of those energies' mean size. ", "method": "Plane-wave PAW DFT in our DFT code. rev-vdW-DF2 made the structures and vibrations, from starts that learned potentials proposed, and r²SCAN+rVV10, optB88-vdW and RPBE are single points on those structures. optB88-vdW is close kin to rev-vdW-DF2, so their agreement shows little. RPBE has no dispersion, so it binds large fragments too weakly, to the slab and to each other. A star marks what is adsorbed. Energies are electronic, with no zero-point energy unless they say so. PET-MAD ran with D3 dispersion. The slab is Mo64, with its lowest 32 atoms held, in a cell of 1.12 nm² by 27.5 Å, with a dipole correction. Its k-mesh is 2×2 shifted for structures and 3×3 for energies, which are extrapolated from a Gaussian smearing of 0.2 eV. Each energy had a search for lower electronic states. rev-vdW-DF2's also tested for a magnet, and the other methods have spin only where it found one. In a bond or a structure the slab's atoms are marked (s) and the layer's (l), and z is from the slab's highest atom under the layer alone. Atoms count as bonded within 1.22 times the sum of their covalent radii plus 0.1 Å, and hollows of different stacking aren't told apart. Wavenumbers are with the slab held still, so by the reduced mass the stretch of a bond to one of its atoms is too low, by up to about half where that atom is much the lighter. The layer is held still too, so the stretch of a heavy atom's bond to one of its light atoms can be several times too low. The layer serves as the surface. Its atoms stay near their places in the lowest arrangement found in which all touch the slab, and none of the slab's moves by over about 1.8 Å. Each energy is taken against that layer alone. Whatever the equation names is added to the whole layer. Whether such a layer would form, or last at a process's temperature, isn't tested here. Each reactant and product is at its lowest found, in a cell of its own with the whole layer.", "the_layer_alone_in_rev-vdW-DF2": {"copies_by_their_bonds": {"Al to 3 Mo": 16}, "contacts_of_bonding_length_between_copies": {"Al–Al": 48}}, "search": "The learned potential PET-MAD began 36 scans and 80 guesses with the bonds half made, and refined the lowest. DFT tried 3 of its lowest paths, and a lower one may exist. Moves between sites are taken to be faster than the step.", "known_errors": ["Against 15 barriers of small molecules on Ru, Rh, Ir and NiAl, derived from measurements (three are those of functionals that match molecular beams, one of them RPBE), the mean absolute error was 0.41 eV (46% of the mean size) in rev-vdW-DF2, 0.50 (55%) in r²SCAN+rVV10, 0.35 (39%) in optB88-vdW and 0.16 (18%) in RPBE. On average rev-vdW-DF2 put the 7 from the gas 0.56 eV (77%) too low, the 5 splittings on the surface 0.29 eV (31%) too low and the 3 recombinations 0.28 eV (22%) too high. In rev-vdW-DF2, 29 differences between them of over 0.2 eV (0.87 on average) were 58% off, and 86% had the right sign. So rev-vdW-DF2 missed our pass mark (0.2 eV and 25%, with differences under 50% off and 85% right in sign). RPBE met it. Trends between faces are barely tested. No measured case had a halogen, a precursor or a large ligand, or was on Mo or a silicide.", "In all 26 whole reactions that were checked against tabulated enthalpies (of metal halides, carbonyls and RuO₄), all four methods put the way from the gaseous precursor to the film too far uphill, by a mean 1.6 to 1.9 eV a molecule (47% to 57% of the mean size). Their spread doesn't show this error, and how it's shared among the steps is unknown.", "That check is of clean faces. Among spectators only two values were checked, water's binding among O on Ru and CO's barrier to burning among O on Rh (with 0.44 of a layer, against the measured 0.5), and the mean absolute error was 0.18 eV (20% of the mean size) in rev-vdW-DF2, 0.33 (37%) in r²SCAN+rVV10, 0.18 (21%) in optB88-vdW and 0.27 (30%) in RPBE. These are too few for a pass.", "A lower arrangement may exist. A fragment that is no step's reactant has seldom had such a start.", "Of 161 random states and tops on covered faces, a search twice as long from another seed found one lower by over 0.1 eV for 29 (18%), by 1.12 eV at most, and only a higher one for 25. It found one for 1 of the 2 that had none.", "In 14 random cases with no spin in the narrower cells, VASP's r²SCAN+rVV10 gave the saddles' heights over their two ends within 0.008 eV of this program's on average (1.0% of their mean size), and 0.04 eV at worst."], "outcome": "On the lowest proposed path DFT couldn't converge this step's saddle, so the barrier is only an estimate, which may be too high or too low. The top is no stationary point: DFT relaxed it with its reacting coordinates held where PET-MAD's path was highest, and with springs on any other bond within the adsorbate that was about to part. ", "top_above_the_reactants_eV": {"clean": {"rev-vdW-DF2": 0.05, "r²SCAN+rVV10": 0.19, "optB88-vdW": 0.0, "RPBE": 0.16}}, "in_rev-vdW-DF2": {"apart": {"MoOCl4*": "Mo to 1 Al; Cl to 1 Al (×3); O to 2 Al", "Al*": "Al to 4 Al", "MoOCl3*": "Mo to 4 Al; Cl to 1 Al (×2); O to 1 Al"}, "at_the_top": {"bonds_to_the_slab_Å": {"Mo1–Al(l)": [2.61, 2.84, 3.03], "Cl2–Al(l)": [2.67], "Cl4–Al(l)": [2.37], "Cl5–Al(l)": [2.31], "O6–Al(l)": [1.86, 1.89], "Al7–Al(l)": [2.61, 2.75, 2.82, 2.85]}, "own_bonds_Å": {"Mo1–Cl2": 2.44, "Mo1–Cl3": 2.3, "Mo1–Cl5": 2.63, "Mo1–O6": 2.0, "Cl4–Al7": 2.69}, "bader_charge_e": -3.27, "bader_charges_e": {"Mo1": 0.71, "Cl2": -0.66, "Cl3": -0.51, "Cl4": -0.84, "Cl5": -0.74, "O6": -1.52, "Al7": 0.29}, "work_function_eV": {"the_layer_alone": 4.59, "with_it": 4.9}, "moment_of_the_cell_μB": 1.14, "wavenumbers_cm-1": "96i 39 54 65 73 104 110 113 127 138 148 155 180 189 223 235 238 355 368 435 484"}}, "notes": ["The equation's Al* is a further atom on the whole layer, which is often bound more weakly than the layer's own, and its coverage isn't the layer's. Handing the same piece to the layer's own atoms is another step, the plain splitting.", "The clean face's top is no saddle."], "doubts": ["Some of these results are doubtful; see the notes after them."], "notes_on_the_results": {"doubts": ["On PET-MAD 27 of 112 starts of MoOCl4* broke up, so it may split as it lands. Its state is only the lowest that stayed whole.", "In rev-vdW-DF2 2 of 4 starts of MoOCl4* on the clean face didn't stay as they were. The lowest of those became MoOCl2* + 2 Cl*, 1.17 eV below the given state, which may be short-lived.", "On PET-MAD 63 of 64 starts of MoOCl4* on the clean face broke up, so it may split as it lands. Its state is only the lowest that stayed whole.", "On PET-MAD 49 of 112 starts of MoOCl3* broke up, so it may split as it lands. Its state is only the lowest that stayed whole.", "In rev-vdW-DF2 1 of 5 starts of MoOCl3* on the clean face didn't stay as they were. The lowest of those became MoOCl2* + Cl*, 0.23 eV below the given state, which may be short-lived.", "On PET-MAD 60 of 64 starts of MoOCl3* on the clean face broke up, so it may split as it lands. Its state is only the lowest that stayed whole."]}, "run_times": ["a search for a fragment's layers with the learned potential PET-MAD (82 atoms): 610 s on 16 vCPUs (AMD EPYC).", "anneals by molecular dynamics, and relaxations with a learned potential, and not DFT (80 atoms): 119 s on one shared H100.", "relaxations with a learned potential, and not DFT (80 atoms): 1 s on one shared H100.", "rev-vdW-DF2 relaxation of a slab in our DFT code, 3 runs (80 atoms): 33 to 72 s each on 16 vCPUs (AMD EPYC).", "rev-vdW-DF2 single point on a slab in our DFT code, with a search for lower electronic states, 4 runs (80 to 87 atoms): 63 to 523 s each on 16 vCPUs (AMD EPYC, Intel Xeon).", "a search for a fragment's poses with the learned potential PET-MAD (86 atoms): 2,286 s on 16 vCPUs (Intel Xeon).", "a search for a step's saddles with the learned potential PET-MAD (87 atoms): 4,341 s on 16 vCPUs (Intel Xeon).", "rev-vdW-DF2 search for a saddle and its ends in our DFT code, with the learned potential PET-MAD choosing the steps (87 atoms): 8,719 s on 16 vCPUs (AMD EPYC).", "r²SCAN+rVV10 single point on a slab in our DFT code, with a search for lower electronic states, 2 runs (80 to 87 atoms): 371 to 693 s each on 16 vCPUs (AMD EPYC, Intel Xeon).", "optB88-vdW single point on a slab in our DFT code, with a search for lower electronic states, 2 runs (80 to 87 atoms): 86 to 355 s each on 16 vCPUs (AMD EPYC).", "RPBE single point on a slab in our DFT code, with a search for lower electronic states, 2 runs (80 to 87 atoms): 42 to 385 s each on 16 vCPUs (AMD EPYC, Intel Xeon).", "rev-vdW-DF2 force constants of an adsorbate by finite differences in our DFT code, 2 runs (87 atoms): 536 to 1,130 s each on 16 vCPUs (AMD EPYC)."]}